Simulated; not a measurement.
{"formula": "Cr3B7O13Cl", "space_group": "F-43c", "property": "dielectric response", "method": {"name": "r²SCAN+U (U = 1 eV on Cr) finite displacements for the vibrations and the Born charges, by forces and Berry phases, and HSE06 perturbation theory for the electronic permittivity, at 0 K, in its magnetic order and averaged over that order's domains", "program": "dft", "known_error": "In our tests of this method on magnetic insulators in which HSE06 gave a value, most of them with a U, the electronic permittivity was typically 5% from the measured one (12 crystals, whose mean errors reached 10%), and the static one typically 7% (15, many measured at room temperature, whose mean errors reached 21%)."}, "notes": ["Perturbation theory here doesn't take r²SCAN with spin, so the electronic permittivity is HSE06's, on the same structure.", "The indices and the reflectance, at normal incidence, hold well below the gap and above the vibrations, and the polarisability is by Clausius and Mossotti's relation.", "Tensors have x along a and y in the plane of a and b, and a Born tensor is that of the atom at its site's listed position, with a row for each direction of the field. An element's sites are numbered in the structure's order.", "The listed frequencies are harmonic, at Γ and transverse, with each degenerate set given once. Stability away from Γ wasn't calculated.", "The static permittivity is for a cell that keeps its shape, so it leaves out any part from a piezoelectric strain.", "The remaining notes are on the crystal's structure and ground state.", "In our tests on oxides, the gap in r²SCAN with a U missed measured ones by 0.5 eV on average, and was about as often too wide as too narrow.", "r²SCAN+U can choose the wrong magnetic order, or give one to a crystal that really has none."], "caution": "The crystal's structure or ground state is in some doubt; see the notes after the results.", "values": {"static_permittivity": 14.1, "electronic_permittivity": 3.21, "ionic_permittivity": 10.9, "refractive_index": 1.79, "principal_refractive_indices": [1.791, 1.791, 1.791], "birefringence": 0.0, "reflectance_below_the_gap": 0.08, "electronic_polarisability_Å3_per_formula_unit": 22.5, "static_permittivity_tensor": [[14.1, 0, 0], [0, 14.1, 0], [0, 0, 14.1]], "electronic_permittivity_tensor": [[3.21, 0, 0], [0, 3.21, 0], [0, 0, 3.21]], "born_charges_e": [{"site": "Cr", "mean": 2.29, "tensor": [[2.07, 0, 0], [0, 2.4, 0], [0, 0, 2.4]]}, {"site": "B1", "mean": 2.48, "tensor": [[2.57, 0, 0], [0, 2.43, 0.08], [0, -0.08, 2.43]]}, {"site": "B2", "mean": 2.57, "tensor": [[2.57, 0.03, 0.05], [0.05, 2.57, 0.03], [0.03, 0.05, 2.57]]}, {"site": "O1", "mean": -2.08}, {"site": "O2", "mean": -1.76, "tensor": [[-1.25, -0.04, 0.45], [-0.03, -1.99, 0.02], [0.49, 0.08, -2.03]]}, {"site": "Cl", "mean": -1.42}], "infrared_active_frequencies_cm-1": [54, 132, 192, 252, 281, 317, 376, 459, 505, 586, 625, 685, 814, 883, 963, 971, 1057, 1093, 1180], "permittivity_that_each_adds": [6.62, 0.27, 0.21, 0.49, 1.38, 0.04, 0.03, 0.26, 0.28, 0.01, 0.03, 0.0, 0.0, 0.16, 0.05, 0.81, 0.08, 0.0, 0.2], "other_optical_frequencies_cm-1": [84, 115, 159, 200, 221, 242, 282, 344, 357, 372, 386, 405, 421, 465, 479, 517, 568, 613, 631, 639, 646, 682, 722, 774, 824, 878, 897, 943, 960, 968, 982, 1061, 1066, 1146, 1157, 1186, 1232, 1249], "highest_polar_longitudinal_frequency_cm-1": 1261}, "structure": {"cell": {"a": 12.114}, "sites": [["Cr", "24c", 0, 0.25, 0.25], ["B", "24d", 0.25, 0, 0], ["B", "32e", 0.08, 0.08, 0.08], ["O", "8a", 0, 0, 0], ["O", "96h", 0.0189, 0.0966, 0.1797], ["Cl", "8b", 0.25, 0.25, 0.25]], "relaxed_in": "r²SCAN+U (U = 1 eV on Cr)", "starting_structure": "a measured one from the Crystallography Open Database"}, "ground_state": {"method": "r²SCAN+U", "program": "dft", "energy_above_hull_meV_per_atom": 0, "magnetic_order": "antiferromagnetic"}, "notes_on_the_results": {"notes": ["Of the 10.9 that the ions add to the mean permittivity, 6.62 comes from the vibration at 54 cm⁻¹ (kinetic energy 57% Cr and 41% Cl) and 1.38 from that at 281 cm⁻¹ (46% Cr, 37% O and 18% B). The polar vibrations' mean frequency, weighted by what each adds and taken over inverse squares, is 68 cm⁻¹.", "The lowest optical vibration's kinetic energy is 57% Cr and 41% Cl, and the highest one's 74% B and 26% O.", "For comparison, the crystal was relaxed again and calculated wholly in PBEsol, with a U of 2.8 eV on Cr. Its volume there is 0.2% smaller. Its gap on the k-mesh is then 2.85 eV. That gives a mean electronic permittivity of 3.53 and no firm static one, with the lowest vibration at 32 cm⁻¹. That relaxation, and any run in PBEsol with phonons or Berry phases, count in this record's times, but not in its values.", "The remaining notes are on the crystal's structure and ground state.", "The lowest calculated mixture of competing phases rests on the fitted energy of Cr, with which that metal's compounds are usually off by 0.1 eV for each of its atoms, and seldom by over 0.3. Alloys and other metal-rich compounds of Cr are left out in r²SCAN+U, and one of them might lower the mixture."]}, "run_times": {"this_property": ["r²SCAN+U finite-difference Γ-point phonons with their ground state (48 atoms, 50 k-points, spin-polarised): 85 min on 16 vCPUs (Intel Xeon).", "r²SCAN+U single point with Berry-phase polarisation, 49 runs (48 atoms, 4×4×4 k-mesh, spin-polarised): 37 s to 2.1 min each on 16 vCPUs (Intel Xeon), summing to 75 min.", "HSE06 single point (48 atoms, 2×2×2 k-mesh, spin-polarised): 9.3 min on 16 vCPUs (Intel Xeon).", "HSE06 DFPT permittivity and Born charges with their ground state (48 atoms, 2×2×2 k-mesh, further k-points of its own for the field's response, spin-polarised): 57 min on 32 vCPUs (Intel Xeon).", "PBEsol+U single point, 2 runs (48 atoms, 3×3×3 k-mesh, spin-polarised): 13 to 16 s each on 16 vCPUs (AMD EPYC).", "PBEsol+U search for the lowest filling of the orbitals (48 atoms, 9 k-points, spin-polarised, light settings): 26 s on 4 vCPUs (AMD EPYC).", "PBEsol+U relaxation, 2 runs (48 atoms, spin-polarised): 38 s (3×3×3 k-mesh, 7 steps) and 38 s (108 k-points, 2 steps) on 16 vCPUs (AMD EPYC).", "PBEsol+U single point with band energies, 2 runs (48 atoms, 108 k-points, spin-polarised): 68 s (bands at 44 k-points) and 74 s (bands at 51 k-points) on 16 vCPUs (AMD EPYC).", "PBEsol+U DFPT Γ-point phonons, permittivity and Born charges with their ground state (48 atoms, 50 k-points, further k-points of its own for the field's response, spin-polarised): 14 min on 16 vCPUs (Intel Xeon).", "Together these used 80 vCPU-hours."]}}